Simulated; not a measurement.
{"formula": "ScP2O7", "space_group": "P2_1", "property": "Bader charges", "method": {"name": "r²SCAN, with Bader's analysis of the density", "program": "our DFT code", "known_error": "In our tests on over 100 crystals, our DFT code's and VASP's mean charges of an element differed by 0.01 e in the median, and by about 0.3 e at most, in perchlorates, where our DFT code's match a calculation with all the electrons."}, "notes": ["Sites are numbered by element in the order of the structure's list, and are given only where an element's atoms differ by 0.05 e or more.", "A Bader charge is not an oxidation state: in a salt it's usually smaller, and in an alloy it also counts how the atoms share the space.", "Our own script averages the atoms' charges, and gives any maximum of the density on a bond between two like atoms of a non-metal or metalloid to those atoms.", "The remaining notes are on the crystal's structure and ground state.", "By the formula's charges, its anions' p bands have holes, which r²SCAN tends to spread too far. A real crystal would probably trap those, on single anions or between two, and so have a wider gap.", "r²SCAN can choose the wrong magnetic order, or give one to a crystal that really has none."], "caution": "The crystal's structure or ground state is in some doubt; see the notes after the results.", "structure": {"cell": {"a": 5.149, "b": 8.456, "c": 7.112, "beta": 105.42}, "sites": [["Sc", "2a", 0.2062, 0, 0.2306], ["P", "2a", 0.2616, 0.2607, 0.6166], ["P", "2a", 0.3839, 0.6837, 0.0069], ["O", "2a", 0.0312, 0.3274, 0.6885], ["O", "2a", 0.1538, 0.5654, 0.9674], ["O", "2a", 0.1629, 0.1608, 0.4375], ["O", "2a", 0.2809, 0.8502, 0.0133], ["O", "2a", 0.4289, 0.1419, 0.7806], ["O", "2a", 0.4498, 0.1623, 0.1374], ["O", "2a", 0.4488, 0.3937, 0.5932]], "relaxed_in": "r²SCAN", "starting_structure": "a calculated one from the Alexandria database"}, "values": {"mean_charges_e": {"Sc": 2.24, "P": 3.9, "O": -1.43}, "charges_of_unlike_sites_e": {"O1": -1.39, "O2": -1.36, "O3": -1.46, "O4": -1.43, "O5": -1.59, "O6": -1.4, "O7": -1.4}, "mean_basin_volumes_Å3": {"Sc": 8.4, "P": 2.8, "O": 17.4}}, "ground_state": {"method": "r²SCAN", "program": "our DFT code", "energy_above_hull_meV_per_atom": 125, "magnetic_order": "ferromagnetic", "kind_of_order_is_decided_in_this_method": false}, "notes_on_the_results": {"notes": ["The basins leave out 9% of the cell, where the density is under 0.001 electrons per bohr³.", "The remaining notes are on the crystal's structure and ground state.", "The magnetic order is undecided, since the lowest states are too close to rank with confidence."]}, "run_times": {"this_property": ["Our DFT code, r²SCAN single point with Bader charges (20 atoms, 120 k-points, spin-polarised): 45 s on 16 vCPUs (AMD EPYC)."]}}